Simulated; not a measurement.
{"formula": "Ba2NiCoN2", "space_group": "Pmmm", "property": "magnetic ground state among collinear orders", "method": {"name": "r²SCAN", "program": "dft", "known_error": "On metals of V to Ni other than oxides and halides in our tests, it told rightly whether a magnet has a net moment or is an antiferromagnet in 82 of 96, made strong magnets' net moments 14% too large on average, and gave moments to 13 of 22 that have no magnetic order. Its competing phases and elements may have used any of our builds. Put on one zero, their energies agreed within 0.13 meV per atom in nine of ten, but about one magnetic run in fifty ended in another state."}, "notes": ["The moments are spins alone, and a site's is that within a sphere whose radius is about 0.4 of its atom's shortest bond.", "Plain r²SCAN's moments in the antiferromagnetic metals that we tested were about right where the measured ones are large, but 1 to 2 μB too high where those are about 2 μB or less. Plain r²SCAN also gives moments, small or large, to many metals that have no magnetic order."], "caution": "Some of these results are doubtful; see the notes after them.", "values": {"magnetic_order": "antiferromagnetic", "kind_of_order_is_decided_in_this_method": true, "net_moment_μB_per_formula_unit": 0.0, "site_moments_μB": {"Ni": [0.04, -0.04], "Co": [1.43, -1.43]}, "list_of_orders": [{"order": "spins opposed in all of the Co–Co pairs at 3.59 Å, all at 3.72 Å and half at 8.51 Å", "energy_meV_per_magnetic_atom": -258}, {"order": "spins opposed in all of the Co–Co pairs at 3.59 Å, all at 3.72 Å and all at 8.51 Å", "energy_meV_per_magnetic_atom": -256}, {"order": "the ground state's order (spins opposed in all of the Co–Co pairs at 3.59 Å, all at 3.72 Å and none at 8.51 Å)", "energy_meV_per_magnetic_atom": -255}, {"order": "spins opposed in half of the Co–Co pairs at 3.59 Å, all at 3.72 Å and all at 8.51 Å", "energy_meV_per_magnetic_atom": -250}, {"order": "parallel spins (1.7 μB on Co)", "energy_meV_per_magnetic_atom": 0}]}, "structure": {"cell": {"a": 3.638, "b": 3.607, "c": 8.563}, "sites": [["Ba", "2q", 0, 0, 0.2506], ["Ni", "1f", 0.5, 0.5, 0], ["Co", "1h", 0.5, 0.5, 0.5], ["N", "1b", 0.5, 0, 0], ["N", "1g", 0, 0.5, 0.5]], "relaxed_in": "r²SCAN", "starting_structure": "a calculated one from the Open Quantum Materials Database"}, "ground_state": {"method": "r²SCAN", "program": "dft", "energy_above_hull_meV_per_atom": 85}, "notes_on_the_results": {"notes": ["By their coarse meshes of k-points, the list's energies can be several meV off.", "Spins are opposed in all of the Co–Co pairs at 3.61 Å and in all at 3.64 Å. The spins form alternating (110) layers, 2.6 Å apart. The pairs that N bridges at over 140° are Co–N–Co at 3.64 Å (180°), all opposed.", "This is the lowest state found from 15 collinear starts. The list's distances and energies, per Co, are from rougher runs with fewer k-points, on the structure relaxed from parallel spins. With the two compared states relaxed and with the full k-points, this state lies 289 meV per Co below parallel spins. The order that is lowest in the list ends 0.1 meV per Co above this one. The list leaves out further states, from −248 up.", "Without a U, r²SCAN may turn an insulating nitride with moments into a metal: in our tests HSE06 opened a gap of over 0.3 eV in 12 of 40 such metals."]}}